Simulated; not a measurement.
{"series": "Al(CH3CH(CH2)CH3)(EtCp)* (CH3CH(CH2)CH3 is isobutyl, C4H9) (EtCp is ethylcyclopentadienyl, C7H9), on the clean faces of conductors", "what_changes": "the face", "about": "These values are gathered from the members' own records, and the series may have further members that aren't given here. A pair of members is compared in the methods that have both. The methods disagree on it if two put it in opposite orders, each by more than any stated margin, and it's otherwise too close to tell if one is within that margin. Signs are counted likewise. A percentage is null where the mean size is within the margin. Agreement between methods doesn't show that they're right.", "quantities": [{"quantity": "the energy of Al(solid) + 11 CH4(g) → Al(CH3CH(CH2)CH3)(EtCp)* + 13 H2(g), in eV", "methods_and_checks": ["Plane-wave PAW DFT. rev-vdW-DF2 made the structures and vibrations, from starts that learned potentials proposed, and r²SCAN+rVV10, optB88-vdW and RPBE are single points on those structures. optB88-vdW is close kin to rev-vdW-DF2, so their agreement shows little, and RPBE has no dispersion, so it binds large fragments too weakly. A star marks what is adsorbed. Each fragment is alone in its cell on a clean face, where a film that grows is crowded and rough. Energies are electronic, with no zero-point energy unless they say so. Against 9 binding energies of H, O and small molecules on Ru, Rh and Ir, derived from measurements, the mean absolute error was 0.33 eV (29% of the mean size) in rev-vdW-DF2, 0.49 (43%) in r²SCAN+rVV10, 0.33 (29%) in optB88-vdW and 0.29 (25%) in RPBE. In rev-vdW-DF2, all of them were too strong. RPBE's error is mostly that of NH₃ and two alkanes, which it binds too weakly or not at all. In rev-vdW-DF2, 7 differences between them of over 0.2 eV (0.61 on average) were 25% off, and 100% had the right sign. So rev-vdW-DF2 missed our pass mark (0.2 eV and 25%, with differences under 50% off and 85% right in sign). Trends between faces are barely tested. No measured case had a halogen, a precursor or a large ligand, or was on Mo or a compound. In all 26 whole reactions that were checked against tabulated enthalpies (of metal halides, carbonyls and RuO₄), all four methods put the way from the gaseous precursor to the film too far uphill, by a mean 1.6 to 1.9 eV a molecule (47% to 57% of the mean size). Their spread doesn't show this error, and how it's shared among the steps is unknown."], "members": [{"member": "CoAl(110)", "note": "It had the program's warning on its electronic state: unconfirmed nonmagnetic state. It has a ring that lies on the slab, and holds its Al by only one carbon, so it's well on the way to splitting.", "rev-vdW-DF2": 6.41, "r²SCAN+rVV10": 7.24, "optB88-vdW": 6.42, "RPBE": 10.03}, {"member": "IrAl(110)", "note": "It has a ring that lies on the slab, and holds its Al by only one carbon, so it's well on the way to splitting.", "rev-vdW-DF2": 6.17, "r²SCAN+rVV10": 6.88, "optB88-vdW": 6.21, "RPBE": 9.85}, {"member": "NiAl(100)", "note": "It has a ring that lies on the slab, and holds its Al by only one carbon, so it's well on the way to splitting. In DFT 1 of its 3 starts didn't stay whole, and the lowest of those became Al(CH3CH(CH2)CH3)* + (EtCp)*, so this minimum may be a high and short-lived one, whose energy is no guide to how strongly the face binds it.", "rev-vdW-DF2": 7.05, "r²SCAN+rVV10": 8.31, "optB88-vdW": 6.75, "RPBE": 10.44}, {"member": "NiAl(110)", "rev-vdW-DF2": 7.94, "r²SCAN+rVV10": 9.04, "optB88-vdW": 7.7, "RPBE": 11.14}, {"member": "Ni₂Al₃(10-11)", "note": "It has a ring that lies on the slab, and holds its Al by only one carbon, so it's well on the way to splitting.", "rev-vdW-DF2": 7.89, "r²SCAN+rVV10": 9.15, "optB88-vdW": 7.61, "RPBE": 11.03}, {"member": "RuAl(100)", "rev-vdW-DF2": 8.22, "r²SCAN+rVV10": 9.5, "optB88-vdW": 8.0, "RPBE": 11.54}, {"member": "RuAl(110)", "note": "It has a ring that lies on the slab, and holds its Al by only one carbon, so it's well on the way to splitting. In DFT 2 of its 5 starts didn't stay whole, and the lowest of those became Al(CH3CH(CH2)CH3)* + (EtCp)*, so this minimum may be a high and short-lived one, whose energy is no guide to how strongly the face binds it.", "rev-vdW-DF2": 6.41, "r²SCAN+rVV10": 7.42, "optB88-vdW": 6.38, "RPBE": 10.23}], "agreement": {"margin": 0.05, "all methods but RPBE": {"on_each_member's_sign": {"agree": 7, "disagree": 0}, "on_each_pair's_order": {"agree": 19, "disagree": 1, "too_close_to_tell": 1}}, "all methods": {"on_each_member's_sign": {"agree": 7, "disagree": 0}, "on_each_pair's_order": {"agree": 19, "disagree": 1, "too_close_to_tell": 1}}, "r²SCAN+rVV10 against rev-vdW-DF2": {"on_each_member's_sign": {"agree": 7, "disagree": 0}, "on_each_pair's_order": {"agree": 19, "disagree": 0, "too_close_to_tell": 2}, "mean_difference": 1.06, "mean_absolute_difference_as_percent_of_the_mean_size": 14.9, "mean_absolute_difference_in_changes_between_members_as_percent_of_their_mean_size": 26.4}, "optB88-vdW against rev-vdW-DF2": {"on_each_member's_sign": {"agree": 7, "disagree": 0}, "on_each_pair's_order": {"agree": 19, "disagree": 0, "too_close_to_tell": 2}, "mean_difference": -0.146, "mean_absolute_difference_as_percent_of_the_mean_size": 2.2, "mean_absolute_difference_in_changes_between_members_as_percent_of_their_mean_size": 16.9}, "RPBE against rev-vdW-DF2": {"on_each_member's_sign": {"agree": 7, "disagree": 0}, "on_each_pair's_order": {"agree": 19, "disagree": 0, "too_close_to_tell": 2}, "mean_difference": 3.45, "mean_absolute_difference_as_percent_of_the_mean_size": 48.3, "mean_absolute_difference_in_changes_between_members_as_percent_of_their_mean_size": 30.9}}}]}